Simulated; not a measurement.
{"material": "amorphous In₈₈Sn₇Si₅ oxide", "family": "amorphous oxide semiconductors", "design": {"base": "In", "second": "Si", "second_percent": 5, "third": "Sn", "third_percent": 7, "fourth": null, "fourth_percent": 0}, "nominal_atomic_percent": {"In": 34.38, "O": 60.94, "Si": 1.95, "Sn": 2.73}, "method": "One cell of this glass, which learned potentials quenched from the melt and DFT then relaxed. One cell's values scatter about the glass's. Springs kept the hot anions from pairing. So fast a quench leaves more disorder than a real glass has, and the composition may really crystallise or unmix. VASP then calculated the cells in r²SCAN+rVV10 at one k-point, without spin. A cell counts as relaxed if no force is over 0.15 eV/Å. A learned potential proposes how the ions follow a strain or a field, and directions in which it slides are pinned. That can leave one cell's modulus a fifth too high. The moduli are Voigt's averages, an upper bound. Neighbours are counted within 1.32 times the cation's usual distance to its three nearest anions, and their means are over the cations. The mean bond length averages each kind of bond's median. The formation energy is from the elements' crystals and molecules, whose runs had their own cutoff and k-meshes, with no correction. The electrons' responses are plain r²SCAN's. ε∞ is from our DFT code, by perturbation theory on a 3×3×3 mesh, with the cells as VASP had relaxed them. The ions' part of κ is VASP's, with Born charges from a finite field at one k-point. The spectrum is VASP's, of independent electrons on a 3×3×3 mesh, with the empty bands raised by HSE06's shift. Tauc's line is fitted where α is 30,000 to 200,000 per cm, and no gap is given where it ends well below the cells' lowest transitions. The index is at 633 nm, from our DFT code's ε∞, with that spectrum's dispersion.", "check_against_measurements": {"summary": "Against measurements on dense films and bulk glasses of oxides and oxynitrides, this method's mean error, and its root-mean-square error in a change, were: density 1% low and 5% (45 cases); Young's modulus 18% low and 21% (29 cases); index 1% high and 3% (34 cases); dielectric constant κ 3% low and 37% (76 cases); Tauc gap 13% low and 23% (31 cases, and 1 with no value). Over amorphous materials of all sorts, they were 1% high and 2% for 50 bond lengths, and 1% high and 13% for 53 coordination numbers. No formation energy or thermal conductivity was compared. Those cases had ε∞ from VASP's finite field at one k-point, so the index and κ with our DFT code's ε∞ haven't been compared with measurements.", "properties": {"density": {"bar": "met", "least_change_taken_as_resolved": "12%"}, "Young's modulus": {"bar": "missed, with an error in a change of 21% (23% among films), against a bar of 11% and 64% for predicting no change", "least_change_taken_as_resolved": "26%"}, "refractive index": {"bar": "missed, with an error in a change of 4.1% among films, against a bar of 3.5% and 19% for predicting no change", "least_change_taken_as_resolved": "7%"}, "dielectric constant κ": {"bar": "missed, with an error in a change of 37% (45% among films), against a bar of 15% and 90% for predicting no change", "least_change_taken_as_resolved": "57%"}, "mean bond length": {"bar": "missed, with an error in a change of 2.7% among films, against a bar of 2% and 22% for predicting no change", "least_change_taken_as_resolved": "4%"}, "mean coordination number": {"bar": "missed, with an error in a change of 13% (15% among films), against a bar of 10% and 69% for predicting no change", "least_change_taken_as_resolved": "17%"}}}, "atoms_in_the_cell": {"In": 34, "O": 61, "Si": 2, "Sn": 3}, "density_g_per_cm3": 6.495, "youngs_modulus_gpa": 106.42, "mean_coordination": 5.538, "mean_bond_length_angstrom": 2.134, "formation_energy_ev_per_atom": -1.836, "static_dielectric_constant": 14.406, "refractive_index": 2.143, "bulk_modulus_gpa": 101.561, "shear_modulus_gpa": 40.148, "electronic_dielectric_constant": 4.296, "hse06_gap_between_levels_at_gamma_ev": 2.142, "failures": [], "structure_from_the_learned_potential": {"cubic_cell_side_angstrom": 11.094, "positions_angstrom": {"In": [[6.417, 10.104, 4.272], [0.947, 4.911, 2.493], [1.073, 4.525, 8.096], [3.04, 9.48, 5.094], [1.859, 10.263, 10.191], [10.601, 7.659, 9.134], [7.611, 3.636, 10.293], [10.089, 1.647, 8.176], [7.466, 0.468, 10.248], [1.62, 1.891, 0.744], [7.144, 1.941, 7.145], [4.066, 4.566, 6.886], [0.851, 6.498, 5.625], [8.759, 5.322, 7.276], [3.096, 7.688, 8.157], [4.697, 4.003, 1.528], [8.351, 9.7, 7.026], [9.606, 3.583, 4.95], [4.495, 2.246, 9.745], [5.126, 10.365, 7.91], [8.435, 7.995, 0.811], [0.541, 8.421, 3.007], [2.314, 1.492, 7.811], [8.455, 7.312, 4.519], [4.216, 0.484, 2.091], [3.655, 6.29, 3.565], [5.963, 7.43, 6.493], [1.698, 1.67, 4.542], [2.202, 6.587, 0.133], [5.867, 6.233, 9.874], [4.75, 1.592, 5.351], [4.818, 9.12, 10.862], [10.488, 4.712, 10.64], [6.234, 4.435, 4.401]], "O": [[10.531, 7.443, 4.456], [0.801, 6.853, 1.641], [10.002, 0.262, 6.34], [8.06, 5.12, 5.15], [10.179, 8.876, 7.573], [5.798, 3.285, 6.172], [8.282, 6.597, 2.477], [10.393, 5.648, 8.605], [8.479, 9.788, 4.782], [9.769, 6.996, 10.804], [6.548, 7.908, 11.067], [0.314, 0.004, 0.516], [6.389, 8.059, 4.473], [5.588, 4.338, 10.772], [3.989, 7.192, 10.406], [4.062, 2.192, 0.747], [0.662, 2.627, 7.469], [3.533, 9.542, 9.049], [7.362, 1.988, 0.598], [8.856, 3.058, 6.941], [8.834, 10.224, 11.077], [3.33, 10.07, 0.865], [4.803, 5.807, 5.367], [1.913, 5.324, 4.265], [5.387, 5.455, 2.791], [2.282, 5.942, 7.165], [9.6, 2.925, 9.79], [8.333, 0.413, 8.322], [0.435, 3.483, 1.087], [2.344, 1.34, 2.63], [1.422, 8.147, 9.764], [4.893, 6.367, 7.997], [6.652, 9.009, 7.949], [0.75, 11.039, 8.418], [4.329, 10.881, 4.185], [3.257, 3.497, 8.464], [1.601, 8.438, 6.442], [2.965, 5.225, 1.67], [2.088, 0.125, 6.01], [2.616, 8.136, 3.606], [7.601, 3.875, 2.757], [8.194, 1.688, 4.366], [9.357, 0.557, 2.242], [8.743, 4.75, 0.667], [6.323, 0.256, 6.09], [10.017, 9.148, 1.866], [6.351, 11.062, 2.384], [5.466, 2.466, 3.343], [10.702, 4.937, 6.175], [5.554, 10.922, 10.071], [10.019, 4.696, 3.112], [8.116, 7.301, 6.61], [4.313, 8.802, 6.557], [1.374, 5.067, 10.106], [10.843, 2.043, 4.274], [0.333, 10.19, 4.317], [6.512, 2.24, 9.122], [7.495, 5.262, 8.946], [2.451, 1.249, 10.018], [4.342, 1.144, 7.664], [3.064, 2.763, 5.616]], "Si": [[9.959, 10.609, 1.115], [8.671, 5.006, 2.254]], "Sn": [[9.736, 0.291, 4.285], [0.44, 10.074, 6.632], [7.329, 1.792, 2.553]]}}, "structure_relaxed_by_dft": {"cubic_cell_side_angstrom": 11.06, "positions_angstrom": {"In": [[6.389, 10.059, 4.25], [0.954, 4.9, 2.489], [1.059, 4.502, 8.055], [3.028, 9.465, 5.085], [1.841, 10.222, 10.17], [10.538, 7.644, 9.11], [7.587, 3.624, 10.254], [10.068, 1.629, 8.156], [7.438, 0.47, 10.208], [1.624, 1.89, 0.746], [7.144, 1.924, 7.102], [4.042, 4.541, 6.859], [0.859, 6.484, 5.603], [8.737, 5.313, 7.256], [3.075, 7.663, 8.136], [4.692, 3.987, 1.525], [8.302, 9.655, 7.002], [9.58, 3.576, 4.938], [4.496, 2.24, 9.725], [5.112, 10.329, 7.885], [8.406, 7.971, 0.822], [0.549, 8.412, 2.989], [2.312, 1.483, 7.806], [8.438, 7.298, 4.502], [4.202, 0.486, 2.087], [3.666, 6.29, 3.539], [5.94, 7.389, 6.473], [1.688, 1.703, 4.54], [2.199, 6.562, 0.123], [5.843, 6.22, 9.84], [4.733, 1.585, 5.342], [4.803, 9.104, 10.83], [10.464, 4.695, 10.614], [6.216, 4.43, 4.388]], "O": [[10.509, 7.425, 4.435], [0.813, 6.845, 1.637], [9.966, 0.267, 6.314], [8.038, 5.116, 5.141], [10.139, 8.847, 7.537], [5.791, 3.271, 6.146], [8.247, 6.574, 2.474], [10.358, 5.631, 8.588], [8.457, 9.742, 4.746], [9.749, 6.97, 10.797], [6.523, 7.887, 11.052], [0.314, 0.001, 0.522], [6.358, 8.018, 4.444], [5.559, 4.319, 10.727], [3.978, 7.179, 10.367], [4.042, 2.182, 0.749], [0.661, 2.606, 7.408], [3.512, 9.526, 9.018], [7.325, 1.987, 0.592], [8.846, 3.051, 6.924], [8.8, 10.189, 11.039], [3.305, 10.03, 0.877], [4.786, 5.789, 5.345], [1.93, 5.314, 4.252], [5.397, 5.456, 2.763], [2.273, 5.923, 7.143], [9.585, 2.903, 9.766], [8.313, 0.392, 8.294], [0.42, 3.469, 1.094], [2.323, 1.321, 2.635], [1.406, 8.113, 9.728], [4.869, 6.328, 7.97], [6.624, 8.955, 7.97], [0.722, 11.007, 8.409], [4.317, 10.857, 4.174], [3.245, 3.472, 8.443], [1.601, 8.419, 6.436], [2.965, 5.204, 1.657], [2.078, 0.148, 6.001], [2.617, 8.118, 3.601], [7.587, 3.848, 2.761], [8.149, 1.67, 4.371], [9.312, 0.568, 2.234], [8.71, 4.73, 0.661], [6.324, 0.217, 6.077], [9.971, 9.127, 1.879], [6.337, 11.008, 2.357], [5.438, 2.444, 3.316], [10.681, 4.925, 6.155], [5.513, 10.922, 10.051], [9.998, 4.689, 3.105], [8.094, 7.295, 6.593], [4.307, 8.772, 6.533], [1.388, 5.032, 10.068], [10.799, 2.039, 4.245], [0.342, 10.164, 4.302], [6.498, 2.236, 9.07], [7.473, 5.258, 8.92], [2.442, 1.238, 9.987], [4.34, 1.139, 7.609], [3.069, 2.8, 5.578]], "Si": [[9.92, 10.582, 1.111], [8.645, 4.988, 2.249]], "Sn": [[9.705, 0.287, 4.27], [0.436, 10.05, 6.62], [7.307, 1.775, 2.543]]}}, "run_times": ["r²SCAN response to a field in our DFT code, 4 runs (97 to 100 atoms): 28 to 29 s each on one H100."]}